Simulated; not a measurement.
{"series": "XPS lines: Impurities in place of O at interface 1, in a stack of orthorhombic Hf₀.₅Zr₀.₅O₂ between TiN(111) electrodes, by the element", "what_changes": "the element. The atom with the hole differs too, as each member says", "about": "These values are gathered from the members' own records, and the series may have further members that aren't given here. A pair of members is compared in the methods that have both. The methods disagree on it if two put it in opposite orders, each by more than any stated margin, and it's otherwise too close to tell if one is within that margin. Signs are counted likewise. A percentage is null where the mean size is within the margin. Agreement between methods doesn't show that they're right.", "quantities": [{"quantity": "the change that the defect makes in an atom's Ti 2p binding energy, in eV", "methods_and_checks": ["XPS binding energies by ΔSCF in VASP 6.6.1, with plane waves to 420 eV and PAW potentials, in the meta-GGA r²SCAN, the meta-GGA LAK and the GGA PBEsol, each self-consistent. A binding energy is the total energy with one core electron taken from one atom, less the ground state's, with the atoms held. The valence electrons relax about the hole. The hole is spherical and has no spin, and the other core electrons are frozen, so there are no multiplets, spin–orbit splittings, satellites or widths. The structures were relaxed beforehand in our DFT code's r²SCAN. The runs have the one k-point (¼, ¼, 0), 0.2 eV of Gaussian smearing and no spin. The electron goes to the Fermi level, so the cell stays neutral. The hole's periodic images are removed by this study's own model of a Gaussian charge between grounded plates, with the oxide's calculated optical permittivity. The metal's electrons screen the hole, partly on its own atom, whose gain is counted in the bands within about 1 eV of the Fermi level. Holes are made only in the metal and within about 5.5 Å of it, since in so small a cell a further one and its images can pull the oxide's conduction band down to the Fermi level. The defect has the lowest form that a search found near its site, from starts that were built by rule or proposed by learned potentials. It's named as it was built, and its bonds show what it became. Only a few of the added and near atoms have a hole. Most near ones were picked for a bond to an added atom or for the largest change of their potential in our DFT code, so they aren't typical. The Fermi level sets its charge. Its own images are removed by that model too, with the static permittivity and a charge that is fitted to the far atoms' levels. Each binding energy is calculated as a difference from the same line in a gas, and put on an absolute scale by the measured Ti 2p₃/₂ at 465.4 eV in TiCl₄ (as given in Kahk, Faraday Discuss., 236, 364, 2022). A shift uses no measured value. Against measurements, this study's HSE06 values (r²SCAN's at metals) were off on average by 0.32 eV (28.4%) in 55 shifts of atoms at interfaces or defects (with the right sign in 50 of the 51 of 0.3 eV or more), 0.33 eV (12.1%) in 16 shifts between layers (with the right sign in 16 of the 16 of 0.3 eV or more) and 0.42 eV (42% of a typical shift of 1 eV) in 38 lines counted from another element's or from a metal's Fermi level. Our marks are 25% with nine right signs in ten for each of the first two groups, and 0.5 eV for the third. By those, the first misses. Without GeO₂'s values, whose miss led us to change Ge's PAW file, the first group was 0.29 eV (26.6%) off, and the first misses. 49 more measured values have no calculated one. A measured peak's assignment to a bonding is itself often inferred, and some were measured on another shell, as Ga's and Ge's 3d. As a test of the frozen core, HSE06's shifts between gas molecules were set against all-electron ΔSCF in PySCF: Ti 2p was, in one shift, 0.29 eV (7%) too large. Each value is one atom's, in one small model, and atoms of one bonding differ by a few tenths of an eV in a glass. The core is frozen but for the hole."], "members": [{"member": "Cl in place of O (built at O142), 1.6 Å into the orthorhombic Hf₀.₅Zr₀.₅O₂ from the electrode's outer plane at interface 1: Ti130, 3.8 Å from the defect's centre, with bonds to three N and two O", "note": "With the defect, O141 lies 3.0 Å from its own site in the clean stack; Cl357 lies 2.8 Å from the site of O142, on which it was put; O141 has moved onto the site of O142; 7 bonds beyond the defect's own atoms have formed or broken, so the changes include a rearrangement of the stack.", "r²SCAN": -0.21, "LAK": -0.19, "PBEsol": -0.24}, {"member": "F in place of O (built at O142), 1.1 Å outside the electrode's outer plane at interface 1: Ti130, bonded to the added F, with bonds to two N, two O and one F", "note": "With the defect, N109 lies 3.0 Å from its own site in the clean stack; 7 bonds beyond the defect's own atoms have formed or broken, so the changes include a rearrangement of the stack.", "r²SCAN": -0.39, "LAK": -0.38, "PBEsol": -0.39}], "agreement": {"margin": 0.1, "all methods": {"on_each_member's_sign": {"agree": 2, "disagree": 0}, "on_each_pair's_order": {"agree": 1, "disagree": 0}}, "LAK against r²SCAN": {"on_each_member's_sign": {"agree": 2, "disagree": 0}, "on_each_pair's_order": {"agree": 1, "disagree": 0}, "mean_difference": 0.015, "mean_absolute_difference_as_percent_of_the_mean_size": 5.0, "mean_absolute_difference_in_changes_between_members_as_percent_of_their_mean_size": 5.6}, "PBEsol against r²SCAN": {"on_each_member's_sign": {"agree": 2, "disagree": 0}, "on_each_pair's_order": {"agree": 1, "disagree": 0}, "mean_difference": -0.015, "mean_absolute_difference_as_percent_of_the_mean_size": 5.0, "mean_absolute_difference_in_changes_between_members_as_percent_of_their_mean_size": 16.7}}}, {"quantity": "the change that the defect makes in an atom's Zr 3d binding energy, in eV", "methods_and_checks": ["XPS binding energies by ΔSCF in VASP 6.6.1, with plane waves to 420 eV and PAW potentials, in the meta-GGA r²SCAN, the meta-GGA LAK and the GGA PBEsol, each self-consistent. A binding energy is the total energy with one core electron taken from one atom, less the ground state's, with the atoms held. The valence electrons relax about the hole. The hole is spherical and has no spin, and the other core electrons are frozen, so there are no multiplets, spin–orbit splittings, satellites or widths. The structures were relaxed beforehand in our DFT code's r²SCAN. The runs have the one k-point (¼, ¼, 0), 0.2 eV of Gaussian smearing and no spin. The electron goes to the Fermi level, so the cell stays neutral. The hole's periodic images are removed by this study's own model of a Gaussian charge between grounded plates, with the oxide's calculated optical permittivity. The metal's electrons screen the hole, partly on its own atom, whose gain is counted in the bands within about 1 eV of the Fermi level. Holes are made only in the metal and within about 5.5 Å of it, since in so small a cell a further one and its images can pull the oxide's conduction band down to the Fermi level. The defect has the lowest form that a search found near its site, from starts that were built by rule or proposed by learned potentials. It's named as it was built, and its bonds show what it became. Only a few of the added and near atoms have a hole. Most near ones were picked for a bond to an added atom or for the largest change of their potential in our DFT code, so they aren't typical. The Fermi level sets its charge. Its own images are removed by that model too, with the static permittivity and a charge that is fitted to the far atoms' levels. Each binding energy is calculated as a difference from the same line in a gas. A shift uses no measured value. Against measurements, this study's HSE06 values (r²SCAN's at metals) were off on average by 0.32 eV (28.4%) in 55 shifts of atoms at interfaces or defects (with the right sign in 50 of the 51 of 0.3 eV or more), 0.33 eV (12.1%) in 16 shifts between layers (with the right sign in 16 of the 16 of 0.3 eV or more) and 0.42 eV (42% of a typical shift of 1 eV) in 38 lines counted from another element's or from a metal's Fermi level. Our marks are 25% with nine right signs in ten for each of the first two groups, and 0.5 eV for the third. By those, the first misses. Without GeO₂'s values, whose miss led us to change Ge's PAW file, the first group was 0.29 eV (26.6%) off, and the first misses. 49 more measured values have no calculated one. A measured peak's assignment to a bonding is itself often inferred, and some were measured on another shell, as Ga's and Ge's 3d. As a test of the frozen core, HSE06's shifts between gas molecules were set against all-electron ΔSCF in PySCF: Zr 3d was, in one shift, 0.09 eV (4%) too large. Each value is one atom's, in one small model, and atoms of one bonding differ by a few tenths of an eV in a glass. The core is frozen but for the hole."], "members": [{"member": "Cl in place of O (built at O142), 1.6 Å into the orthorhombic Hf₀.₅Zr₀.₅O₂ from the electrode's outer plane at interface 1: Zr158, 4.0 Å from the defect's centre, with bonds to seven O", "note": "With the defect, O141 lies 3.0 Å from its own site in the clean stack; Cl357 lies 2.8 Å from the site of O142, on which it was put; O141 has moved onto the site of O142; 7 bonds beyond the defect's own atoms have formed or broken, so the changes include a rearrangement of the stack. In r²SCAN, LAK and PBEsol the hole on Zr158 with the defect takes much of an electron from the metal, so its line is a well-screened state's, up to about 1 eV under the poorly screened one. In r²SCAN, LAK and PBEsol the hole on Zr158 in the clean stack takes much of an electron from the metal, so its line is a well-screened state's, up to about 1 eV under the poorly screened one.", "r²SCAN": -0.03, "LAK": -0.02, "PBEsol": -0.03}, {"member": "F in place of O (built at O142), 1.1 Å outside the electrode's outer plane at interface 1: Zr158, bonded to the added F, with bonds to six O and one F", "note": "With the defect, N109 lies 3.0 Å from its own site in the clean stack; 7 bonds beyond the defect's own atoms have formed or broken, so the changes include a rearrangement of the stack. In r²SCAN, LAK and PBEsol the hole on Zr158 with the defect takes much of an electron from the metal, so its line is a well-screened state's, up to about 1 eV under the poorly screened one. In r²SCAN, LAK and PBEsol the hole on Zr158 in the clean stack takes much of an electron from the metal, so its line is a well-screened state's, up to about 1 eV under the poorly screened one.", "r²SCAN": -0.1, "LAK": -0.13, "PBEsol": -0.06}], "agreement": {"margin": 0.1, "all methods": {"on_each_member's_sign": {"agree": 0, "disagree": 0, "too_close_to_tell": 2}, "on_each_pair's_order": {"agree": 0, "disagree": 0, "too_close_to_tell": 1}}, "LAK against r²SCAN": {"on_each_member's_sign": {"agree": 0, "disagree": 0, "too_close_to_tell": 2}, "on_each_pair's_order": {"agree": 0, "disagree": 0, "too_close_to_tell": 1}, "mean_difference": -0.01, "mean_absolute_difference_as_percent_of_the_mean_size": null, "mean_absolute_difference_in_changes_between_members_as_percent_of_their_mean_size": null}, "PBEsol against r²SCAN": {"on_each_member's_sign": {"agree": 0, "disagree": 0, "too_close_to_tell": 2}, "on_each_pair's_order": {"agree": 0, "disagree": 0, "too_close_to_tell": 1}, "mean_difference": 0.02, "mean_absolute_difference_as_percent_of_the_mean_size": null, "mean_absolute_difference_in_changes_between_members_as_percent_of_their_mean_size": null}}}]}